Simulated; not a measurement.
{"material": "amorphous Ge₃₉Sb₂₀Te₄₁", "family": "selector and phase-change alloys", "design": {"base": "Te", "second": "Ge", "second_percent": 39, "third": "Sb", "third_percent": 20, "fourth": null, "fourth_percent": 0}, "nominal_atomic_percent": {"Ge": 39.0, "Sb": 20.0, "Te": 41.0}, "method": "One cell of this glass, which learned potentials quenched from the melt and DFT then relaxed. One cell's values scatter about the glass's. The melts were cooled under a load, which was chosen to bring six trial glasses near their measured densities. So fast a quench leaves more disorder than a real glass has, and the composition may really crystallise or unmix. VASP then calculated the cells in r²SCAN+rVV10 at one k-point, without spin. A cell counts as relaxed if no force is over 0.15 eV/Å. A learned potential proposes how the ions follow a strain or a field, and directions in which it slides are pinned. That can leave one cell's modulus a fifth too high. The moduli are Voigt's averages, an upper bound. Neighbours are counted within 0.4 Å of the sum of their covalent radii but not across four-membered rings, and their means are over the atoms. The mean bond length averages each kind of bond's median. The formation energy is from the elements' crystals and molecules, whose runs had their own cutoff and k-meshes, with no correction. The electrons' responses are plain r²SCAN's. The spectrum is of independent electrons on a finer mesh, with the empty bands raised by HSE06's shift. Tauc's line is fitted where α is 100,000 to 400,000 per cm. The index is at 1550 nm, from that spectrum alone. The index leaves out the defects' absorption, below the Tauc gap or under 0.25 eV in r²SCAN. A nearly gapless cell's index can be a fifth from the others'.", "check_against_measurements": {"summary": "Against measurements on chalcogenide films and glasses, this method's mean error, and its root-mean-square error in a change, were: density 3% low and 4% (32 cases, and 1 with no value); Young's modulus 14% low and 20% (32 cases); index 7% high and 11% (18 cases); dielectric constant κ 4% high and 24% (8 cases, and 2 with no value); Tauc gap 22% low and 29% (27 cases). Over amorphous materials of all sorts, they were 1% high and 2% for 50 bond lengths, and 1% high and 13% for 53 coordination numbers. Between like materials the Tauc gap did no better than predicting no change. There were too few cases to judge dielectric constant κ. No formation energy or thermal conductivity was compared.", "properties": {"density": {"bar": "met", "least_change_taken_as_resolved": "10%"}, "Young's modulus": {"bar": "missed, with an error in a change of 20%, against a bar of 13% and 44% for predicting no change", "least_change_taken_as_resolved": "22%"}, "refractive index": {"bar": "missed, with an error in a change of 11%, against a bar of 3.5% and 22% for predicting no change", "least_change_taken_as_resolved": "13%"}, "mean bond length": {"bar": "missed, with an error in a change of 2.7% among films, against a bar of 2% and 22% for predicting no change", "least_change_taken_as_resolved": "4%"}, "mean coordination number": {"bar": "missed, with an error in a change of 13% (15% among films), against a bar of 10% and 69% for predicting no change", "least_change_taken_as_resolved": "17%"}}, "failed": {"Tauc gap, between like materials": "an error in a change of 29%, against a bar of 9% and 24% for predicting no change"}}, "atoms_in_the_cell": {"Ge": 39, "Sb": 20, "Te": 41}, "density_g_per_cm3": 5.576, "youngs_modulus_gpa": 30.336, "mean_coordination": 3.04, "mean_bond_length_angstrom": 2.697, "formation_energy_ev_per_atom": 0.073, "refractive_index": 5.029, "tauc_gap_ev": 0.393, "bulk_modulus_gpa": 22.072, "shear_modulus_gpa": 11.934, "hse06_gap_between_levels_at_gamma_ev": 0.696, "failures": ["It gave no response to a field. Its ε∞ was very uneven or far too large, as a level in the gap can make it, and is left out."], "structure_from_the_learned_potential": {"cubic_cell_side_angstrom": 14.613, "positions_angstrom": {"Ge": [[9.942, 0.552, 6.394], [0.272, 0.981, 1.445], [4.851, 4.113, 9.522], [7.525, 11.324, 0.228], [1.127, 7.046, 12.169], [5.18, 12.863, 2.83], [2.459, 4.649, 0.245], [7.617, 7.208, 0.404], [1.569, 7.28, 2.17], [8.736, 8.715, 9.493], [3.457, 12.112, 11.198], [11.8, 2.965, 3.887], [2.474, 12.021, 13.428], [8.678, 5.185, 14.003], [8.656, 14.479, 2.638], [5.35, 12.608, 0.336], [1.874, 3.535, 5.864], [7.226, 4.691, 9.109], [13.396, 6.278, 5.352], [10.893, 14.334, 1.449], [1.445, 3.134, 1.977], [9.45, 7.588, 7.45], [9.171, 12.544, 13.453], [8.203, 0.243, 8.411], [5.302, 7.013, 3.763], [12.379, 2.569, 13.28], [0.475, 10.94, 12.362], [7.41, 6.188, 7.097], [0.657, 4.78, 13.061], [5.885, 0.528, 9.76], [9.283, 11.755, 11.124], [2.336, 9.667, 1.916], [10.423, 1.591, 14.446], [0.802, 10.294, 9.966], [3.851, 2.003, 10.693], [3.225, 1.457, 8.31], [4.089, 0.076, 4.176], [13.784, 13.742, 9.803], [3.957, 6.418, 9.428]], "Sb": [[1.795, 6.937, 7.922], [5.833, 3.027, 0.818], [0.71, 3.036, 10.968], [13.994, 10.776, 4.333], [6.9, 0.347, 0.664], [7.512, 9.179, 13.242], [10.526, 6.019, 12.269], [7.405, 12.818, 4.359], [6.211, 0.531, 5.815], [10.407, 8.729, 13.465], [10.064, 4.206, 6.863], [7.033, 10.693, 10.079], [9.216, 10.839, 2.264], [0.237, 11.32, 1.606], [11.262, 11.888, 0.39], [8.522, 0.503, 12.918], [10.281, 11.306, 7.486], [3.799, 10.797, 3.858], [1.527, 13.981, 4.75], [1.76, 11.306, 5.972]], "Te": [[4.599, 3.392, 6.993], [13.814, 8.106, 3.257], [3.765, 9.888, 14.398], [6.78, 3.814, 12.882], [1.839, 14.074, 10.534], [5.782, 13.298, 11.613], [9.572, 8.008, 1.934], [13.92, 11.482, 8.197], [0.489, 4.461, 8.284], [3.292, 10.365, 9.182], [12.469, 2.837, 10.702], [9.0, 2.824, 9.467], [14.543, 7.775, 9.894], [4.532, 13.823, 7.778], [11.198, 13.034, 5.454], [10.298, 13.831, 9.855], [12.988, 12.387, 12.053], [8.869, 1.902, 4.297], [7.869, 6.636, 10.877], [9.608, 3.625, 1.285], [0.962, 1.138, 7.036], [10.172, 9.18, 5.567], [12.947, 0.14, 3.063], [5.515, 7.876, 7.826], [3.723, 7.31, 11.908], [3.45, 2.195, 14.159], [11.415, 6.132, 8.381], [12.066, 2.22, 6.621], [14.397, 4.061, 3.957], [3.55, 2.609, 3.527], [10.931, 9.66, 10.695], [10.967, 5.645, 4.41], [2.841, 6.616, 4.498], [1.989, 13.576, 1.669], [6.201, 9.397, 4.268], [12.891, 4.99, 14.239], [7.471, 11.858, 7.536], [14.357, 8.742, 13.619], [7.04, 5.305, 4.667], [5.219, 6.545, 1.198], [14.489, 1.035, 13.476]]}}, "structure_relaxed_by_dft": {"cubic_cell_side_angstrom": 14.623, "positions_angstrom": {"Ge": [[9.963, 0.554, 6.475], [14.542, 0.921, 1.15], [4.704, 4.199, 9.687], [7.487, 11.268, 0.177], [1.18, 7.124, 12.185], [5.096, 12.685, 2.971], [2.515, 4.612, 0.177], [7.632, 7.154, 0.463], [1.573, 7.219, 2.195], [8.754, 8.653, 9.528], [3.582, 11.884, 11.29], [11.865, 2.883, 3.842], [2.938, 12.189, 13.742], [8.81, 5.185, 14.082], [8.676, 14.539, 2.698], [5.351, 12.572, 0.462], [1.905, 3.591, 5.673], [7.1, 4.687, 9.111], [13.482, 6.338, 5.239], [10.91, 14.341, 1.561], [1.416, 2.931, 1.756], [9.45, 7.586, 7.434], [9.143, 12.579, 13.484], [8.112, 0.448, 8.454], [5.291, 6.881, 3.729], [12.536, 2.541, 13.164], [0.684, 11.055, 12.607], [7.376, 6.18, 7.089], [0.765, 4.788, 12.943], [5.84, 0.693, 9.932], [9.214, 11.782, 11.136], [2.419, 9.622, 2.142], [10.611, 1.566, 14.485], [0.827, 10.371, 10.081], [3.548, 1.937, 10.777], [3.174, 1.557, 8.268], [3.943, 14.531, 4.211], [13.984, 13.886, 9.994], [3.89, 6.527, 9.391]], "Sb": [[1.723, 7.12, 7.844], [5.899, 3.031, 0.849], [0.617, 3.12, 10.771], [13.779, 10.781, 4.248], [6.927, 0.316, 0.7], [7.483, 9.088, 13.255], [10.586, 6.032, 12.256], [7.37, 12.915, 4.456], [6.082, 0.631, 5.757], [10.427, 8.74, 13.457], [10.125, 4.253, 6.836], [7.01, 10.581, 10.12], [9.134, 10.871, 2.264], [0.337, 11.258, 1.654], [11.221, 11.927, 0.408], [8.608, 0.56, 12.988], [10.143, 11.312, 7.547], [3.849, 10.646, 4.189], [1.384, 13.823, 4.882], [1.405, 11.152, 6.25]], "Te": [[4.575, 3.518, 7.095], [13.761, 8.12, 3.096], [3.857, 9.81, 14.6], [6.926, 3.805, 12.923], [2.046, 13.984, 10.683], [5.847, 13.3, 11.616], [9.497, 8.057, 2.075], [13.878, 11.611, 8.314], [0.425, 4.621, 7.858], [3.166, 10.457, 8.871], [12.349, 3.057, 10.604], [8.974, 2.877, 9.469], [14.545, 7.823, 9.926], [4.591, 13.967, 7.837], [11.128, 12.999, 5.475], [10.19, 13.864, 9.835], [13.065, 12.347, 12.054], [8.96, 1.948, 4.339], [7.868, 6.561, 10.92], [9.829, 3.632, 1.311], [0.925, 1.137, 6.901], [10.381, 9.191, 5.641], [12.841, 0.081, 3.281], [5.532, 7.953, 7.782], [3.724, 7.644, 11.808], [3.617, 2.225, 13.999], [11.428, 6.145, 8.407], [12.127, 2.261, 6.581], [14.49, 4.031, 3.798], [3.566, 2.39, 3.323], [10.928, 9.692, 10.719], [11.017, 5.632, 4.395], [2.838, 6.506, 4.562], [1.846, 13.681, 1.523], [6.283, 9.27, 4.094], [13.028, 4.986, 14.176], [7.323, 11.695, 7.514], [14.441, 8.748, 13.702], [7.03, 5.202, 4.667], [5.163, 6.442, 1.15], [0.123, 1.135, 13.007]]}}, "run_times": ["melt and quench on a learned NEP in LAMMPS, and an anneal on PET-MAD-S 1.6, 6 runs (100 atoms): 676 to 1,263 s each on 4 vCPUs (AMD EPYC, Intel Xeon).", "r²SCAN+rVV10 relaxation in VASP, 6 runs (100 atoms): 421 to 1,326 s each on 16 vCPUs (AMD EPYC, Intel Xeon).", "r²SCAN response to a field in VASP, with no result, 3 runs: 96 to 4,004 s each on 16 vCPUs (AMD EPYC, Intel Xeon).", "r²SCAN+rVV10 elastic constants in VASP, 6 runs (100 atoms): 888 to 2,991 s each on 16 vCPUs (AMD EPYC).", "HSE06 levels in VASP, 4 runs (100 atoms): 168 to 303 s each on 16 vCPUs (AMD EPYC, Intel Xeon).", "r²SCAN optical spectrum in VASP, 4 runs (100 atoms): 402 to 939 s each on 16 vCPUs (AMD EPYC).", "r²SCAN response to a field in VASP (100 atoms): 6,704 s on 16 vCPUs (AMD EPYC).", "r²SCAN+rVV10 force constants in VASP (100 atoms): 476 s on 16 vCPUs (Intel Xeon)."]}